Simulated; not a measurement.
{"formula": "Ba2PtAgZn", "space_group": "P2_1/m", "property": "orbital make-up of the electronic states", "method": {"name": "r²SCAN, with Löwdin's projections of the states", "program": "our DFT code", "known_error": "In our tests on 61 crystals, our DFT code and VASP agreed within 0.05 eV on a centre and 1 point on a share nine times in ten, but another choice of orbitals often changes a share by 10 to 60% of itself, and typically moves a centre by 0.1 eV, or by 0.3 for an early metal's d and 0.7 for a metal's p."}, "notes": ["Our DFT code projects the states on free atoms' orbitals, made orthogonal by Löwdin's method, and our own script averages over energy, so counts and shares are approximate.", "A shell's centre is the mean energy of the middle 80% of its filled states, over all its element's atoms, and its marks are the means around their 10% and 90% points. Its count includes its share of the bonds, so a formally empty shell has one too.", "In our tests against measurement (in arXiv:1505.05245 and arXiv:2007.11150), r²SCAN put the d states of Zn and Cd 1.6 to 3.2 eV too high.", "Energies are from the Fermi level, and states are counted down to −12 eV, or −17 for Ba 5p and Zn 3d. A shell may have gaps between its marks, so its centre is a mean and needn't be a level. Weight in a distant band can pull a mark far out, and the centre too.", "Densities of states are of both spins, and are converged to about 5%, except beside narrow peaks and in dips. Those at the Fermi level are averaged over about 0.1 eV, so beside a steep edge they take in its tail.", "The empty d shell of Ba is projected on for the shares, and not for the counts.", "The d shell of Ba is wide enough to take in part of the neighbours' states, so its weight at the Fermi level can be too high.", "These states are calculated without spin–orbit coupling, which would split Ba 5p and Pt 5d."], "caution": "Some of these results are doubtful; see the notes after them.", "values": {"filled_shells": {"Ba 5p": {"electrons_per_atom": 6.0, "centre_eV": -14.04, "lower_mark_eV": -14.3, "upper_mark_eV": -13.8}, "Pt 5d": {"electrons_per_atom": 9.5, "centre_eV": -2.83, "lower_mark_eV": -3.8, "upper_mark_eV": -1.9}, "Ag 4d": {"electrons_per_atom": 9.9, "centre_eV": -4.91, "lower_mark_eV": -5.5, "upper_mark_eV": -4.5}, "Zn 3d": {"electrons_per_atom": 10.0, "centre_eV": -7.4, "lower_mark_eV": -7.5, "upper_mark_eV": -7.2}}, "states_at_the_fermi_level_per_eV_per_atom": 0.63, "mean_states_per_eV_per_atom_in_ranges_from_the_fermi_level": {"−1.5 to 0 eV": 0.39, "−0.3 to 0 eV": 0.57, "0 to 0.3 eV": 0.5, "0 to 1.5 eV": 0.75}, "shares_at_the_fermi_level_percent": {"Ba 5d": 51, "Pt 5d": 6, "Ag 4d": 1, "the rest": 42}, "states_at_the_fermi_level_per_eV_per_atom_of_its_element": {"Ba 5d": 0.8, "Pt 5d": 0.2, "Ag 4d": 0.035, "Zn 3d": 0.006}}, "structure": {"cell": {"a": 8.25, "b": 4.671, "c": 8.606, "beta": 113.26}, "sites": [["Ba", "2e", 0.074, 0.25, 0.2258], ["Ba", "2e", 0.6444, 0.25, 0.3364], ["Pt", "2e", 0.0749, 0.25, 0.6134], ["Ag", "2e", 0.6462, 0.25, 0.9181], ["Zn", "2e", 0.2924, 0.25, 0.9215]], "relaxed_in": "r²SCAN", "starting_structure": "a calculated one from the Alexandria database"}, "ground_state": {"method": "r²SCAN", "program": "our DFT code", "energy_above_hull_meV_per_atom": 63, "magnetic_order": "none"}, "notes_on_the_results": {"notes": ["Within 1.5 eV of the Fermi level the density of states, per eV and atom and averaged over about 0.1 eV, is highest (1.03) at +1.40 eV. Within 1.5 eV of the Fermi level it is lowest (0.26) at −1.20 eV.", "The rest of the states lies in shells that aren't named, such as most elements' outer s, or in no orbital, as between the atoms. At the Fermi level it is so large that the named shells are a poor description. Most metals' empty p shells aren't projected on, so their neighbours' counts and shares take in part of that weight."]}, "run_times": {"this_property": ["Our DFT code, r²SCAN single point with density of states, 2 runs (10 atoms, 200 k-points, 1,134-point k-mesh for the density of states): 52 to 59 s each on 16 vCPUs (AMD EPYC).", "Of these, the runs added for the analysis of the shells (methods run: r²SCAN) used 14 vCPU-minutes.", "Of these, the runs added for the analysis of the Fermi level (methods run: r²SCAN) used 16 vCPU-minutes.", "A calculation may also rest on runs that weren't added for it."]}}